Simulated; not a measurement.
{"material": "amorphous Sb₅₅P₈Se₂₅S₁₂", "family": "selector and phase-change alloys", "design": {"base": "Sb", "second": "P", "second_percent": 8, "third": "Se", "third_percent": 25, "fourth": "S", "fourth_percent": 12}, "nominal_atomic_percent": {"P": 8.0, "S": 12.0, "Sb": 55.0, "Se": 25.0}, "method": "One cell of this glass, which learned potentials quenched from the melt and DFT then relaxed. One cell's values scatter about the glass's. The melts were cooled under a load, which was chosen to bring six trial glasses near their measured densities. So fast a quench leaves more disorder than a real glass has, and the composition may really crystallise or unmix. VASP then calculated the cells in r²SCAN+rVV10 at one k-point, without spin. A cell counts as relaxed if no force is over 0.15 eV/Å. A learned potential proposes how the ions follow a strain or a field, and directions in which it slides are pinned. That can leave one cell's modulus a fifth too high. The moduli are Voigt's averages, an upper bound. Neighbours are counted within 0.4 Å of the sum of their covalent radii but not across four-membered rings, and their means are over the atoms. The mean bond length averages each kind of bond's median. The formation energy is from the elements' crystals and molecules, whose runs had their own cutoff and k-meshes, with no correction. The electrons' responses are plain r²SCAN's. The spectrum is of independent electrons on a finer mesh, with the empty bands raised by HSE06's shift. Tauc's line is fitted where α is 100,000 to 400,000 per cm. The index is at 1550 nm, from that spectrum alone. The index leaves out the defects' absorption, below the Tauc gap or under 0.25 eV in r²SCAN. A nearly gapless cell's index can be a fifth from the others'.", "check_against_measurements": {"summary": "Against measurements on chalcogenide films and glasses, this method's mean error, and its root-mean-square error in a change, were: density 3% low and 4% (32 cases, and 1 with no value); Young's modulus 14% low and 20% (32 cases); index 7% high and 11% (18 cases); dielectric constant κ 4% high and 24% (8 cases, and 2 with no value); Tauc gap 22% low and 29% (27 cases). Over amorphous materials of all sorts, they were 1% high and 2% for 50 bond lengths, and 1% high and 13% for 53 coordination numbers. Between like materials the Tauc gap did no better than predicting no change. There were too few cases to judge dielectric constant κ. No formation energy or thermal conductivity was compared.", "properties": {"density": {"bar": "met", "least_change_taken_as_resolved": "10%"}, "Young's modulus": {"bar": "missed, with an error in a change of 20%, against a bar of 13% and 44% for predicting no change", "least_change_taken_as_resolved": "22%"}, "refractive index": {"bar": "missed, with an error in a change of 11%, against a bar of 3.5% and 22% for predicting no change", "least_change_taken_as_resolved": "13%"}, "mean bond length": {"bar": "missed, with an error in a change of 2.7% among films, against a bar of 2% and 22% for predicting no change", "least_change_taken_as_resolved": "4%"}, "mean coordination number": {"bar": "missed, with an error in a change of 13% (15% among films), against a bar of 10% and 69% for predicting no change", "least_change_taken_as_resolved": "17%"}}, "failed": {"Tauc gap, between like materials": "an error in a change of 29%, against a bar of 9% and 24% for predicting no change"}}, "atoms_in_the_cell": {"P": 8, "S": 12, "Sb": 56, "Se": 25}, "density_g_per_cm3": 5.254, "youngs_modulus_gpa": 27.44, "mean_coordination": 2.733, "mean_bond_length_angstrom": 2.689, "formation_energy_ev_per_atom": -0.048, "refractive_index": 4.417, "tauc_gap_ev": 0.778, "bulk_modulus_gpa": 18.029, "shear_modulus_gpa": 11.008, "hse06_gap_between_levels_at_gamma_ev": 0.904, "failures": ["It gave no response to a field. The electrons didn't reach self-consistency."], "structure_from_the_learned_potential": {"cubic_cell_side_angstrom": 14.187, "positions_angstrom": {"P": [[3.978, 11.399, 9.879], [1.433, 11.114, 7.639], [4.246, 13.281, 8.809], [1.759, 11.283, 9.825], [8.024, 6.145, 4.146], [3.184, 9.837, 7.272], [2.754, 8.228, 8.717], [1.404, 9.15, 10.197]], "S": [[0.888, 7.161, 13.112], [11.275, 6.672, 12.096], [13.405, 8.727, 7.694], [1.605, 3.571, 11.28], [12.373, 11.739, 0.643], [12.794, 3.839, 13.544], [2.987, 13.744, 3.422], [14.104, 8.211, 2.414], [7.685, 6.05, 9.037], [9.197, 5.83, 5.866], [9.851, 9.366, 13.909], [1.423, 10.71, 13.389]], "Sb": [[3.627, 12.922, 1.178], [13.281, 11.919, 4.886], [12.605, 12.216, 11.721], [12.14, 8.334, 13.654], [11.87, 7.583, 9.316], [2.967, 4.365, 9.362], [10.592, 0.524, 0.008], [13.798, 3.418, 1.878], [3.578, 2.013, 3.221], [1.95, 2.28, 0.65], [5.662, 2.681, 9.479], [8.265, 12.142, 13.442], [7.788, 0.702, 9.902], [12.445, 1.741, 12.29], [12.166, 7.01, 6.343], [6.5, 3.834, 6.97], [6.317, 12.228, 1.911], [8.65, 8.27, 12.04], [4.198, 12.655, 12.176], [10.343, 4.751, 13.801], [1.165, 6.25, 8.055], [11.557, 10.845, 7.021], [2.037, 10.596, 1.632], [9.646, 10.024, 9.878], [4.279, 5.629, 6.674], [2.522, 13.291, 6.873], [12.898, 0.347, 6.139], [5.359, 7.347, 8.823], [6.453, 10.182, 12.403], [8.168, 10.91, 4.537], [2.649, 8.795, 12.471], [7.066, 0.743, 4.607], [10.789, 1.613, 4.624], [3.29, 0.784, 10.585], [6.59, 0.082, 12.477], [11.006, 0.279, 8.319], [14.088, 3.799, 5.834], [6.595, 3.962, 1.364], [3.213, 9.299, 4.746], [0.689, 7.799, 4.714], [9.831, 12.572, 11.098], [6.774, 10.329, 9.547], [2.936, 4.437, 13.186], [9.213, 7.604, 2.158], [11.374, 10.995, 2.829], [5.381, 7.159, 4.454], [12.366, 0.973, 2.173], [1.592, 6.744, 1.292], [5.71, 12.403, 4.755], [6.667, 4.585, 11.384], [8.755, 7.725, 7.414], [10.352, 3.924, 8.902], [0.894, 0.628, 8.74], [0.724, 0.325, 13.11], [6.745, 12.871, 8.075], [0.068, 13.128, 1.422]], "Se": [[9.422, 12.463, 6.86], [11.766, 4.002, 4.535], [10.609, 8.888, 5.333], [5.086, 2.989, 13.01], [9.473, 3.104, 11.186], [4.428, 4.9, 2.409], [13.74, 5.973, 10.051], [7.997, 3.976, 3.654], [9.269, 2.204, 7.196], [12.994, 12.584, 9.156], [3.587, 8.424, 1.4], [11.354, 6.123, 1.644], [4.522, 6.286, 11.125], [5.101, 1.788, 5.934], [2.233, 2.58, 7.54], [6.03, 1.221, 2.192], [0.756, 1.992, 4.158], [1.44, 5.364, 4.295], [9.582, 2.589, 1.167], [7.665, 6.412, 0.47], [12.57, 2.556, 8.791], [9.453, 12.708, 2.959], [6.787, 9.675, 2.492], [12.736, 9.653, 11.393], [6.647, 8.787, 6.27]]}}, "structure_relaxed_by_dft": {"cubic_cell_side_angstrom": 14.389, "positions_angstrom": {"P": [[4.044, 11.433, 10.207], [1.587, 11.302, 7.893], [4.421, 13.357, 9.246], [1.816, 11.447, 10.106], [8.14, 6.104, 4.267], [3.271, 9.898, 7.494], [2.776, 8.32, 8.979], [1.333, 9.305, 10.361]], "S": [[0.732, 7.345, 13.376], [11.588, 7.099, 12.363], [13.604, 8.707, 7.754], [1.729, 3.296, 11.307], [12.48, 11.949, 0.696], [12.902, 4.023, 13.724], [2.917, 14.01, 3.517], [14.247, 8.354, 2.398], [7.724, 6.128, 9.213], [9.344, 5.845, 5.981], [9.992, 9.57, 14.125], [1.353, 10.936, 13.565]], "Sb": [[3.565, 13.113, 1.263], [13.445, 11.935, 4.912], [12.746, 12.619, 11.778], [12.435, 8.914, 13.891], [12.049, 7.529, 9.305], [2.955, 4.47, 9.354], [10.867, 0.703, 14.09], [13.947, 3.481, 2.149], [3.574, 2.0, 3.225], [1.846, 2.329, 0.715], [5.658, 2.606, 9.651], [8.533, 12.394, 13.637], [7.877, 0.698, 10.19], [12.631, 2.087, 12.228], [12.258, 7.07, 6.371], [6.605, 3.788, 7.142], [6.26, 12.319, 1.905], [9.281, 8.189, 12.22], [4.675, 12.292, 12.587], [10.505, 4.89, 13.917], [1.159, 6.432, 8.181], [11.761, 10.91, 7.147], [1.891, 10.786, 1.626], [9.972, 10.101, 10.047], [4.44, 5.637, 6.868], [2.806, 13.439, 7.219], [13.045, 0.201, 6.067], [5.502, 7.469, 8.973], [6.79, 10.346, 12.57], [8.212, 11.017, 4.567], [2.472, 8.941, 12.677], [7.088, 0.737, 4.538], [10.847, 1.535, 4.691], [3.429, 0.875, 10.806], [6.626, 0.062, 12.726], [11.193, 0.085, 8.291], [14.2, 4.006, 6.006], [6.629, 4.215, 1.559], [3.203, 9.41, 4.931], [0.635, 8.056, 4.737], [9.932, 12.712, 11.172], [7.11, 10.432, 9.697], [2.767, 4.426, 13.278], [9.362, 7.534, 2.359], [11.543, 11.056, 2.855], [5.345, 7.245, 4.59], [12.392, 1.075, 2.083], [1.568, 6.904, 1.367], [5.765, 12.579, 4.724], [6.512, 4.546, 11.64], [8.83, 7.738, 7.553], [10.676, 3.872, 8.52], [1.197, 0.78, 8.905], [0.65, 0.407, 13.28], [6.898, 13.02, 8.394], [14.326, 13.46, 1.416]], "Se": [[9.641, 12.562, 7.09], [11.851, 3.939, 4.659], [10.684, 9.023, 5.483], [4.992, 3.119, 13.342], [10.113, 3.34, 10.951], [4.538, 5.223, 2.638], [13.955, 6.005, 10.159], [8.212, 3.949, 3.663], [9.377, 1.972, 7.139], [13.269, 12.802, 9.233], [3.5, 8.691, 1.481], [11.459, 6.12, 1.674], [4.623, 6.32, 11.307], [5.219, 1.784, 6.012], [2.209, 2.764, 7.444], [5.988, 1.208, 2.167], [0.654, 2.178, 4.266], [1.431, 5.638, 4.353], [9.279, 2.595, 0.343], [7.771, 6.526, 0.612], [12.927, 2.588, 8.328], [9.631, 12.781, 3.099], [6.907, 9.791, 2.624], [12.916, 10.052, 11.576], [6.758, 8.861, 6.522]]}}, "run_times": ["melt and quench on a learned NEP in LAMMPS, and an anneal on PET-MAD-S 1.6, 6 runs (99 to 101 atoms): 752 to 999 s each on 4 vCPUs (AMD EPYC, Intel Xeon).", "r²SCAN+rVV10 relaxation in VASP, 6 runs (99 to 101 atoms): 615 to 1,136 s each on 16 vCPUs (AMD EPYC, Intel Xeon).", "r²SCAN response to a field in VASP (99 atoms): 2,426 s on 16 vCPUs (AMD EPYC).", "r²SCAN+rVV10 force constants in VASP (99 atoms): 606 s on 16 vCPUs (Intel Xeon).", "r²SCAN+rVV10 elastic constants in VASP, 6 runs (99 to 101 atoms): 770 to 1,644 s each on 16 vCPUs (AMD EPYC, Intel Xeon).", "HSE06 levels in VASP, 4 runs (99 to 101 atoms): 191 to 368 s each on 16 vCPUs (AMD EPYC, Intel Xeon).", "r²SCAN optical spectrum in VASP, 4 runs (99 to 101 atoms): 377 to 785 s each on 16 vCPUs (AMD EPYC, Intel Xeon).", "r²SCAN response to a field in VASP, with no result, 3 runs: 81 to 10,526 s each on 16 vCPUs (AMD EPYC)."]}